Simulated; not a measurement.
{"formula": "Ba5Bi2O10", "space_group": "Cc", "property": "point defect", "of": {"defect": "F on O's site", "site": ["O", "4a", 0.4463, 0.4184, 0.3729]}, "method": {"name": "r²SCAN supercell at one k-point, searched from several starting structures in PBEsol, relaxed in VASP, given its energies by single points in our DFT code, corrected for its size, and set against HSE06's band edges", "program": "VASP 6.6.1 for the supercells' structures, with our DFT code for their energies, our DFT code for the band edges and the permittivity, and pydefect 0.10.1 for the correction", "known_error": "Twenty donors' levels were 0.15 eV from measured ones on average, but the seven deeper than 0.1 eV were 0.4 off and the worst 1.4; formation energies were 0.5 eV off for Schottky and Frenkel pairs, nearly all in halides, and a like calculation of neutral oxygen vacancies was 0.8 eV off. All those tests but the oxygen vacancies' had VASP's energies for the supercells, and not our DFT code's. The cells weren't relaxed again in our DFT code, which would usually change the energies only slightly."}, "notes": ["Only the nearest neighbours are listed, so longer bonds may be left out. In such a compound of Bi, HSE06's gap may be too wide as well as too narrow, and the levels' depths err with it. The edges' error also passes into the formation energies of charged states, and of those with a shallow or localised carrier.", "The remaining notes are on the crystal's structure and ground state.", "The gap in r²SCAN is typically 20 to 30% too narrow, by our tests."], "caution": "Some of these results are doubtful; see the notes after them.", "structure": {"cell": {"a": 6.254, "b": 10.869, "c": 18.474, "beta": 88.55}, "sites": [["Ba", "4a", 0, 0.0088, 0], ["Ba", "4a", 0.0223, 0.0145, 0.7442], ["Ba", "4a", 0.0226, 0.3175, 0.8951], ["Ba", "4a", 0.0475, 0.3409, 0.3507], ["Ba", "4a", 0.505, 0.1685, 0.6235], ["Bi", "4a", 0.0241, 0.3473, 0.7042], ["Bi", "4a", 0.4951, 0.1716, 0.0416], ["O", "4a", 0.0899, 0.4811, 0.2439], ["O", "4a", 0.182, 0.2136, 0.4779], ["O", "4a", 0.2532, 0.3829, 0.6112], ["O", "4a", 0.2119, 0.2353, 0.0032], ["O", "4a", 0.2562, 0.2541, 0.7586], ["O", "4a", 0.2699, 0.1843, 0.2745], ["O", "4a", 0.3157, 0.067, 0.1256], ["O", "4a", 0.4463, 0.4184, 0.3729], ["O", "4a", 0.5182, 0.0174, 0.9781], ["O", "4a", 0.4655, 0.3077, 0.132]], "relaxed_in": "r²SCAN", "starting_structure": "a guess, made by putting other elements into another crystal's structure, and relaxing or resizing it with learned potentials"}, "values": {"host_band_gap_eV": 2.79, "stable_charges": null, "transition_levels": [{"charges": "+1/0", "above_valence_band_eV": null, "below_conduction_band_eV": null}], "formation_energy_with_fermi_level_at_valence_band_top_eV": {"+1": -1.8, "0": null}, "formation_energy_with_fermi_level_in_mid_gap_eV": -0.4, "growth_for_these_energies": {"chemical_potentials_from_elements_at_0_K_eV": {"F": -4.03, "O": -1.03}, "in_equilibrium_with": ["solid BaO from the Materials Project", "solid Ba₄Bi₂O₉ (structure by analogy)", "solid BaF₂ from the Materials Project", "solid Ba₂BiO₄ (structure by analogy)"]}}, "ground_state": {"method": "r²SCAN", "program": "our DFT code", "energy_above_hull_meV_per_atom": 5, "magnetic_order": "none"}, "notes_on_the_results": {"notes": ["Charges from +1 to −1 were calculated, in a supercell of 102 atoms whose images lie 10.8 Å apart. There, at one mean-value k-point, away from Γ, VASP relaxed 13 defect structures with PBEsol, and then, with r²SCAN, the best at each charge that the defect held. A relaxation stops, often at its first step in the second functional, once it is predicted to gain under 4 meV more in the first or 8 meV in the second, and that gain is counted. One that runs out of steps may have up to 50 meV left. The size correction (after Kumagai and Oba) uses a static permittivity of 18 to 23 by axis. Of three sites it is on the one that is lowest at a charge of +1, by 1.32 and 1.47 eV in PBEsol. Its other charges were started only there, and on another site its levels may differ. Of the ten sites that O has, only three were calculated.", "Aligned by the mean electrostatic potential, HSE06's valence-band top lies 0.71 eV below r²SCAN's, and its conduction-band bottom 0.28 eV above r²SCAN's, whose gap is 1.80 eV with the supercell's settings. These values leave out spin–orbit coupling, which widens the ground state's gap by 0.02 eV. Unless it is said below, a deep level stays put while those edges move, so its depth changes by that edge's shift.", "The formation energies and levels are from single points in our DFT code with r²SCAN, at the same k-point, on the structures that VASP relaxed: the perfect cell's and the defect's at charges of +1, 0 and −1. The elements' energies are our DFT code's too, as the chemical potentials are. The structures, the spins, the orbitals that decide which states count and the trapped electron's binding are VASP's. So are r²SCAN's own gap and band edges above.", "The level (+1/0) isn't settled: at a charge of 0, the search for a trapped electron found only one that has at most a quarter of its orbital on any one atom, and whose depth this method can't give. Such a carrier can still be a small polaron that one atom shares with its neighbours. By r²SCAN or r²SCAN+rVV10, with the self-interaction taken out, most that we examined had over two thirds of their orbital on seven atoms.", "At a charge of +1, it has 4 Ba at 2.68 to 2.92 Å and 1 O at 3.25 Å, where O had 4 Ba at 2.51 to 2.67 Å and 1 O at 3.34 Å. At a charge of −1, it has 4 Ba at 2.70 to 3.00 Å, where O had 4 Ba at 2.51 to 2.67 Å, and 3 O atoms have moved 0.6 to 0.8 Å off their sites.", "By these energies the crystal can't form from O₂ at 1000 K and 1 bar (−1.10 eV for O), so, of the growths that its competing phases allow, the one that needs the least of that gas is taken, whether or not it is the best. These energies put the crystal 5 meV per atom above its competing phases of other formulas, which is within the functional's error, so it is taken as level with them, which narrows the chemical potentials' range or fixes them.", "These further numbers aren't settled. A state at a charge of 0 isn't counted, since a carrier might trap itself more deeply. If it is counted, then by r²SCAN's own states, at +1, 0 and −1, the metastable (+1/0) lies 0.46 eV below the conduction-band bottom. At a charge of 0 the search for a trapped electron found one that is bound by 0.74 eV, but only 23% of it lies on its leading atom. The distortion that traps the electron costs 0.85 eV, so that its light would peak at 1.20 eV.", "At a charge of −1, but for the move of the conduction-band bottom to HSE06's, electrons are bound hardly more deeply than in the perfect crystal, if at all, and may lie on the host. So that charge isn't counted. Whether a charge more negative than 0 is stable isn't known, since that turns on an energy that this method can't give.", "These numbers aren't settled, and are only for information. The charges that came out stable are +1 and −1. With the Fermi level at the valence-band top, the formation energy came out at 0.97 eV or less at a charge of 0 and 2.27 eV at −1. A bound isn't a run's energy, but that of the next charge with a weakly bound carrier added. Counted from the valence-band top, the runs put the level (+1/−1) at 2.03 eV.", "With the Fermi level less than 1.80 eV above the valence-band top its energy is below zero, so it would form until it had pushed the Fermi level back.", "The remaining notes are on the crystal's structure and ground state.", "The crystal's relaxation moved far from the starting structure."]}, "run_times": {"this_property": ["Our DFT code, r²SCAN single point (34 atoms, 16 k-points): 43 s on 4 vCPUs (Intel Xeon).", "Our DFT code, HSE06 single point with band energies (34 atoms, 16 k-points, bands at 1 k-point): 4.3 min on 32 vCPUs (Intel Xeon).", "Our DFT code, r²SCAN single point with band energies (34 atoms, 30 k-points, bands at 4 k-points): 26 s on 16 vCPUs (Intel Xeon).", "Our DFT code, r²SCAN DFPT Γ-point phonons, permittivity and Born charges with their ground state (34 atoms, 30 k-points, further k-points of its own for the field's response): 3.1 min on 16 vCPUs (AMD EPYC).", "pydefect, finite-size charge corrections, 17 runs: 3 to 6 s each on 4 vCPUs, summing to 55 s.", "Our DFT code, r²SCAN single point, 4 runs (102 atoms, 1 k-point): from 28 s to 2.4 min (spin-polarised) on 4 vCPUs (Intel Xeon), summing to 4.9 min.", "Its runs, timed or not, include those on the perfect crystal, and any on an element, but not those behind its hull of competing phases."]}}